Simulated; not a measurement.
{"material": "A free film of tetragonal (P4₂/nmc) Hf0.5Zr0.5O2 with (001) faces, 6 layers of cations thick, at its crystal's own lattice, with 1 × (O replaced by NH) on each face of the cell", "series": ["A free film of tetragonal (P4₂/nmc) Hf0.5Zr0.5O2 with (001) faces, 6 layers of cations thick, at its crystal's own lattice, with both faces ended alike. What changes is the ending.", "A free film of a compound in the phase tetragonal (P4₂/nmc) with (001) faces, 6 layers of cations thick, at its crystal's own lattice, with 1 × (O replaced by NH) on each face of the cell. What changes is the compound.", "A free film of Hf0.5Zr0.5O2 with faces that come from the fluorite cube's {100}, 6 layers of cations thick, at its crystal's own lattice, with 1 × (O replaced by NH) on each face of the cell. What changes is the phase and its face.", "A free film of tetragonal (P4₂/nmc) Hf0.5Zr0.5O2 with (001) faces, 6 layers of cations thick, at its crystal's own lattice, with n × (O replaced by NH) on each face of the cell. What changes is the number n."], "method": "Plane-wave PAW DFT in VASP 6.6.1, with static nuclei and a 600 eV cutoff, on a neutral periodic film of Zr6Hf6O22N2H2 with 14 Å of vacuum and a dipole correction. It was cut from the crystal's r²SCAN+rVV10 structure (indexed on a cell of 3.580, 3.580 and 5.181 Å at 90.0°, 90.0° and 90.0°), with a face of 5.063 × 5.063 Å at 90.0°. Hf and Zr fill alternate planes, which cross the film. Energies are on a 2×2 k-mesh that is shifted off Γ. Levels are on a 2×2 one with Γ, which can miss a band's edge, and so are HSE06's energies, as differences from r²SCAN+rVV10's. One-shot HSE06 is HSE06's energy and levels on r²SCAN+rVV10's orbitals, without self-consistency. There is no vibrational energy, substrate or electrode. The learned potential PET-MAD, with an electrostatic term of ours, relaxed 429 arrangements of a face on 1 cut of the crystal, with the inside held, and then 12 whole films. It also relaxed 3 starts made from the forms that like films take at another thickness or strain, in a smaller cell or in a like compound, or from its own with Hf and Zr exchanged. With steps from PET-MAD, r²SCAN+rVV10 relaxed 2 structures, and this is the lowest that keeps the phase. The others ended -0.14 eV from it. No larger cell was searched, and no other phase unless this film or a like one fell into it. Every atom was free, with no symmetry. The other functionals' values are single points on that structure and on its crystal's. By our own marks, a film keeps its phase if at most a twentieth of its middle layers' bonds break, as few are new, and as vectors they lie within 0.3 Å of the crystal's on average, and keep 40% of the differences between their lengths. A bond that moves by over 1.2 Å counts as broken.", "known_errors": ["We have no measured energy for this sort of ending.", "The crystals' ionisation energies in HSE06, one-shot or self-consistent, against 9 from photoemission on oxides and GaN: 7% off on average (our mark is 10%), and 3 are too large in size; the changes between them are 71% off (mark 50%), and 24 of 27 go the right way. This missed our marks.", "A search with twice the effort, from another seed, found a lower form, by over 0.02 J/m², in 3 of 34 films with an ending or moved ions that keep their phase. The largest gain was 0.09 J/m², or 8% of their mean surface energy.", "The records give the forms so found, but a film with no such start may have missed as much.", "With hydrogen on the faces, the levels depend on which of several nearly tied arrangements is lowest. In 33 of our first 94 watered films with several forms, those within 0.1 eV of each other differed by over 0.5 eV in the vacuum's step, and by up to 1.9 eV, or 30% of an ionisation energy.", "In PBEsol, Quantum ESPRESSO's energies for each area differ from VASP's by 1.1% on average, in 82 of our bare films.", "On average over the 306 of our bare Hf0.5Zr0.5O2 films that had both, one-shot HSE06 differs from self-consistent HSE06 by 0.2% in the energy for each area, +0.05 eV (+0.6%) in the ionisation energy and +0.13 eV (+2.4%) in the gap."], "doubts": ["Some of these results are doubtful; see the notes after them."], "thickness_at_the_crystal's_density_nm": 1.55, "r²SCAN+rVV10_phase": "Of the 48 bonds that its middle has as cut, it has broken 0, and it has made 0 new. As vectors they lie 0.04 Å from the crystal's, and have 114% of the differences between their lengths. The coordination there is 6.3. So it keeps its phase. It is only metastable, as another film that was found lies 0.14 eV a cell (11 meV per cation) lower in r²SCAN+rVV10, at the same lattice. Of the 48 bonds that that one's middle has as cut, it has broken 6, and it has made 0 new. As vectors they lie 0.45 Å from the crystal's, and have 132% of the differences between their lengths. The coordination there is 6.5. So it has left its phase, as it was cut. Of the compound's crystals that we calculated, each turned and strained to fit, the nearest to its middle is polar orthorhombic (Pca2₁), with the atoms a root-mean-square 0.09 Å off, and the next is tetragonal (P4₂/nmc), at 0.34 Å.", "energies": {"about": "The film's energy over that of its crystal and the gases, for the area of its two faces, so it's their mean. The cell takes up 2 NH3 and gives off 2 H2O, as free molecules at 0 K.", "surface_energy_J_per_m2": {"r²SCAN+rVV10": 2.346, "r²SCAN": 2.097, "PBEsol": 2.006, "LDA": 2.291, "one-shot HSE06": 1.922, "HSE06": 1.923, "spread_as_percent_of_the_main_value": 18}, "the_compound's_usual_phase": "monoclinic (P2₁/c)", "the_film's_energy_over_that_phase's_crystal_and_the_gases_meV_per_cation": {"r²SCAN+rVV10": 720.1, "r²SCAN": 672.9, "PBEsol": 641.6, "LDA": 695.3, "one-shot HSE06": 638.1, "HSE06": 637.1}, "its_own_crystal's_part_of_that_meV_per_cation": {"r²SCAN+rVV10": 94.5, "r²SCAN": 113.7, "PBEsol": 106.7, "LDA": 84.5, "one-shot HSE06": 125.5, "HSE06": 124.3}, "coverage": "3.90 × (O replaced by NH) per nm²", "energy_of_the_change_from_the_bare_film_eV": {"for": "each (O replaced by NH)", "r²SCAN+rVV10": 1.029, "r²SCAN": 1.072, "PBEsol": 0.978, "LDA": 0.939, "one-shot HSE06": 0.999, "HSE06": 0.999, "methods_agree_on_the_sign": "yes"}}, "r²SCAN+rVV10_stress": {"about": "The film's stress beyond its crystal's, as the mean of its two faces. It's positive where a face would shrink, and x is along the cell's first axis.", "surface_stress_N_per_m": {"xx": 1.29, "yy": 1.36, "xy": -5.31}}, "levels_eV": {"the_top's_vacuum_over_the_bottom's": {"r²SCAN+rVV10": 0.0, "r²SCAN": 0.0, "PBEsol": 0.0, "LDA": 0.0, "HSE06": 0.0}, "about_the_edges": "Against the vacuum beside each face. The film's own edges are its last filled and first empty levels, wherever in the film they lie. The crystal's edges are those of the bulk, placed by the mean potential at the middle layers' cations, so they leave out surface states and confinement.", "the_film's_own_edges": {"r²SCAN+rVV10": {"top": {"ionisation_energy": 5.8, "electron_affinity": 2.58}, "bottom": {"ionisation_energy": 5.8, "electron_affinity": 2.58}, "gap": 3.22}, "one-shot HSE06": {"top": {"ionisation_energy": 6.36, "electron_affinity": 2.15}, "bottom": {"ionisation_energy": 6.36, "electron_affinity": 2.15}, "gap": 4.21}, "HSE06": {"top": {"ionisation_energy": 6.33, "electron_affinity": 2.2}, "bottom": {"ionisation_energy": 6.34, "electron_affinity": 2.21}, "gap": 4.13}}, "the_crystal's_edges": {"r²SCAN+rVV10": {"top": {"ionisation_energy": 7.22, "electron_affinity": 2.41}, "bottom": {"ionisation_energy": 7.22, "electron_affinity": 2.41}, "gap": 4.81}, "one-shot HSE06": {"top": {"ionisation_energy": 7.93, "electron_affinity": 1.9}, "bottom": {"ionisation_energy": 7.94, "electron_affinity": 1.9}, "gap": 6.03}, "HSE06": {"top": {"ionisation_energy": 7.94, "electron_affinity": 2.0}, "bottom": {"ionisation_energy": 7.94, "electron_affinity": 2.0}, "gap": 5.94}}, "change_in_the_crystal's_ionisation_energy_from_the_bare_film_as_the_faces'_mean": {"r²SCAN+rVV10": -1.0, "one-shot HSE06": -0.99, "HSE06": -1.0, "methods_agree_on_the_sign": "yes"}}, "r²SCAN+rVV10_structure": {"about": "Coordinations are Hoppe's effective ones, with their weighted bond lengths. An anion's charge is Bader's, with its hydrogens'. A face's anions are those down to 1.2 Å under its outer layer of cations.", "space_group_within_0.05_A": "Pc", "its_cut_leaves_two_like_faces": true, "the_crystal": {"coordination": 6.7, "bond_A": 2.15, "bader_charge_e": 2.68, "anions": ["8 O on 4 cations at 2.22 Å, -1.34 e"]}, "layers_of_cations_from_the_top": {"coordination": [4.8, 6.0, 6.3, 6.3, 6.0, 4.8], "bond_A": [2.074, 2.121, 2.135, 2.135, 2.121, 2.074], "bader_charge_e": [2.56, 2.67, 2.67, 2.67, 2.67, 2.56]}, "spacings_between_them_A": [2.604, 2.609, 2.603, 2.609, 2.604], "their_changes_from_the_crystal's_percent": [0.5, 0.7, 0.5, 0.7, 0.5], "each_face's_anions_and_any_foreign_ones_inside": {"top": ["1 NH on 2 cations at 2.12 Å, -1.17 e", "1 O on 2 cations at 2.01 Å, -1.27 e", "2 O on 4 cations at 2.23 Å, -1.34 e"], "bottom": ["1 NH on 2 cations at 2.12 Å, -1.17 e", "1 O on 2 cations at 2.01 Å, -1.27 e", "2 O on 4 cations at 2.23 Å, -1.34 e"]}, "cell_A": [[5.063, 0.0, 0.0], [0.0, 5.063, 0.0], [0.0, 0.0, 31.2]], "fractional_positions": {"H": "0.2393 0.7661 0.7763; 0.2391 0.2663 0.2237", "N": "0.2415 0.7617 0.7436; 0.2411 0.2618 0.2564", "O": "0.7491 0.2516 0.7398; 0.7407 0.7534 0.6786; 0.2471 0.2620 0.6784; 0.2346 0.7644 0.6578; 0.7517 0.2518 0.6559; 0.7413 0.7525 0.5933; 0.2409 0.2573 0.5930; 0.2392 0.7563 0.5745; 0.7423 0.2532 0.5736; 0.7423 0.7609 0.5094; 0.2398 0.2575 0.5090; 0.2397 0.7574 0.4910; 0.7423 0.2609 0.4906; 0.7422 0.7531 0.4264; 0.2393 0.2562 0.4254; 0.2406 0.7571 0.4069; 0.7414 0.2526 0.4067; 0.7511 0.7520 0.3441; 0.2343 0.2646 0.3422; 0.2464 0.7623 0.3216; 0.7404 0.2536 0.3214; 0.7487 0.7517 0.2602", "Zr": "0.5008 0.5008 0.7104; 0.4925 0.0065 0.6254; 0.4936 0.5068 0.5418; 0.4936 0.0067 0.4582; 0.4924 0.5064 0.3746; 0.5004 0.0009 0.2897", "Hf": "0.9925 0.0091 0.7073; 0.9957 0.5095 0.6253; 0.9940 0.0072 0.5417; 0.9939 0.5071 0.4583; 0.9956 0.0093 0.3747; 0.9921 0.5093 0.2927"}}, "notes_on_the_results": {"doubts": ["The bare film that its change counts from is only metastable, 0.13 J/m² over one that has left the phase, in r²SCAN+rVV10.", "No barrier towards the lower film was calculated, so this one may only rest on a shoulder on the way there."]}, "run_times": ["a crystal's r²SCAN+rVV10 relaxation in VASP, with steps from PET-MAD, 6 runs (12 to 24 atoms): 246 to 776 s each on 16 vCPUs (AMD EPYC, Intel Xeon).", "a search of the faces with the learned potential PET-MAD, 5 runs (36 to 38 atoms): 115 to 476 s each on 16 vCPUs (AMD EPYC, Intel Xeon).", "a film's r²SCAN+rVV10 relaxation in VASP, with steps from PET-MAD, 4 runs (36 to 38 atoms): 486 to 994 s each on 16 vCPUs (AMD EPYC, Intel Xeon).", "relaxations with the learned potential PET-MAD, 5 runs (36 to 38 atoms): 37 to 50 s each on 8 vCPUs (AMD EPYC, Intel Xeon).", "a film's single points in VASP, in r²SCAN+rVV10, r²SCAN, PBEsol and the LDA, with Bader's charges by critic2, 2 runs (36 to 38 atoms): 443 to 739 s each on 16 vCPUs (AMD EPYC, Intel Xeon).", "a film's one-shot HSE06 single point in VASP, after one in r²SCAN+rVV10, 2 runs (36 to 38 atoms): 294 to 408 s each on 16 vCPUs (AMD EPYC, Intel Xeon).", "a film's HSE06 single point in VASP, after one in r²SCAN+rVV10, 2 runs (36 to 38 atoms): 1,664 to 2,023 s each on 32 vCPUs (AMD EPYC).", "a crystal's single points in VASP, in r²SCAN+rVV10, r²SCAN, PBEsol and the LDA, with Bader's charges by critic2 (12 atoms): 248 s on 8 vCPUs (AMD EPYC).", "a crystal's one-shot HSE06 single point in VASP, after one in r²SCAN+rVV10, 3 runs (12 atoms): 81 to 210 s each on 8 vCPUs (AMD EPYC, Intel Xeon).", "a crystal's HSE06 single point in VASP, after one in r²SCAN+rVV10 (12 atoms): 675 s on 16 vCPUs (Intel Xeon).", "a crystal's single points in VASP, in r²SCAN+rVV10, r²SCAN, PBEsol and the LDA, with Bader's charges by critic2, 2 runs (12 atoms): 173 to 322 s each on 16 vCPUs (AMD EPYC).", "a crystal's HSE06 single point in VASP, after one in r²SCAN+rVV10, 2 runs (12 atoms): 929 to 1,225 s each on 32 vCPUs (AMD EPYC).", "a molecule's r²SCAN+rVV10 relaxation in VASP, and its single points in the other functionals, 2 runs (3 to 4 atoms): 344 to 457 s each on 16 vCPUs (AMD EPYC, Intel Xeon)."]}